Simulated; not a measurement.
{"formula": "BaSrZnGa", "space_group": "F-43m", "property": "relaxed structure and formation energy", "method": {"name": "r²SCAN", "program": "dft", "known_error": "On alloys and other crystals with few anions or none in our tests, it missed measured formation enthalpies by 0.05 eV per atom and volumes by 1.5% on average. Its competing phases and elements may have used any of our builds. Put on one zero, their energies agreed within 0.13 meV per atom in nine of ten, but about one magnetic run in fifty ended in another state."}, "notes": ["A learned potential took the relaxation's first steps, and DFT finished it. No distortion of lower symmetry was looked for, except any that an order of spins or orbitals brings, so the crystal may be unstable against one.", "The hull is built from a list of measured and predicted phases of these elements, in the same method. Most of those were relaxed by a learned potential and then loosely by DFT, which in a few left the potential's cell as it was.", "The states at the Fermi level are averaged over about 0.1 eV.", "Our list of phases has no other structure of this formula, so none was compared."], "structure": {"cell": {"a": 7.968}, "sites": [["Ba", "4a", 0, 0, 0], ["Sr", "4b", 0.5, 0.5, 0.5], ["Zn", "4c", 0.25, 0.25, 0.25], ["Ga", "4d", 0.75, 0.75, 0.75]], "relaxed_in": "r²SCAN", "before_relaxation": {"source": "a calculated one from the Alexandria database", "space_group": "F-43m", "cell": {"a": 8.011}, "sites": [["Ba", "4a", 0, 0, 0], ["Sr", "4b", 0.5, 0.5, 0.5], ["Zn", "4c", 0.25, 0.25, 0.25], ["Ga", "4d", 0.75, 0.75, 0.75]]}}, "values": {"formation_energy_eV_per_atom": -0.274, "energy_above_hull_meV_per_atom": 78, "cohesive_energy_eV_per_atom": 2.31, "band_gap_eV": 0.0, "states_at_fermi_level_per_eV_per_atom": 0.89, "unenhanced_sommerfeld_coefficient_mJ_per_K2_per_mol_of_atoms": 2.09, "density_g_per_cm3": 4.73, "volume_Å3_per_atom": 31.62, "magnetic_order": "none", "dimensions_of_bonding": 3, "is_polar": false, "nearest_neighbours_Å": {"Ba–Ga": 3.45, "Sr–Zn": 3.45}, "neighbours": {"Ba": "4 Ga at 3.45 Å, 4 Zn at 3.45 Å and 6 Sr at 3.98 Å", "Sr": "4 Zn at 3.45 Å, 4 Ga at 3.45 Å and 6 Ba at 3.98 Å", "Zn": "4 Sr at 3.45 Å and 4 Ba at 3.45 Å", "Ga": "4 Ba at 3.45 Å and 4 Sr at 3.45 Å"}, "shortest_distances_of_other_pairs_Å": {"Zn–Ga": 3.98}, "lowest_mixture_of_other_formulas": [{"formula": "Sr8Ga7", "space_group": "P2_13", "share_of_atoms": 0.29, "formation_energy_eV_per_atom": -0.481, "structure_is_from": "the Materials Project"}, {"formula": "SrZn2", "space_group": "Imma", "share_of_atoms": 0.286, "formation_energy_eV_per_atom": -0.246, "structure_is_from": "the Materials Project"}, {"formula": "Ba8Ga7", "space_group": "P2_13", "share_of_atoms": 0.245, "formation_energy_eV_per_atom": -0.468, "structure_is_from": "the Materials Project"}, {"formula": "Ba2Zn", "space_group": "I4/mmm", "share_of_atoms": 0.179, "formation_energy_eV_per_atom": -0.149, "structure_is_from": "the Materials Project"}], "energy_above_that_mixture_meV_per_atom": 78}, "notes_on_the_results": {"notes": ["The formation energy is relative to bcc Ba, fcc Sr (ferromagnetic in r²SCAN, unlike the real metal; the moments lower that metal by about 8 meV per Sr atom), hcp Zn and α-Ga.", "Weak moments appear on a coarse mesh of k-points, but not on the finest."]}, "run_times": {"relaxation_and_ground_state": ["The learned potential PET-MAD, first guess at the structure, which DFT may not use (4 atoms): 11 s on 4 vCPUs (AMD EPYC).", "r²SCAN single point, 9 runs: from 7 s (4 atoms, 7×7×7 k-mesh, light settings) to 61 s (8 atoms, 256 k-points, spin-polarised, light settings) on 4 vCPUs (Intel Xeon), summing to 2.8 min.", "r²SCAN relaxation, 2 runs (4 atoms, 4 steps): 28 s (12×12×12 k-mesh) and 53 s (7×7×7 k-mesh, spin-polarised) on 4 vCPUs (Intel Xeon).", "r²SCAN relaxation, 2 runs (4 atoms, 12×12×12 k-mesh, spin-polarised, 4 steps): 17 to 18 s each on 16 vCPUs (Intel Xeon).", "r²SCAN single point with band energies (4 atoms, 7×7×7 k-mesh, bands at 72 k-points): 14 s on 4 vCPUs (Intel Xeon).", "Together these used 28 vCPU-minutes."]}}